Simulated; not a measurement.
{"formula": "Sr2Ir2Zn3", "space_group": "C2/m", "property": "electric field gradients and quadrupole couplings", "method": {"name": "r²SCAN", "program": "dft", "known_error": "These runs use's own PAW data, which differ from the ground state's."}, "notes": ["The gradients are for atoms at rest. Vzz is the tensor's principal value of largest size. A coupling is the size of eQVzz/h, for the isotope's tabulated quadrupole moment Q (Stone, IAEA, INDC(NDS)-0833, 2021). A site's number counts its element's sites in the structure's order.", "Spin–orbit coupling is left out, which can move the gradients at and beside Ir. In our tests it moved some heavy elements' by next to nothing, and Bi's in Bi₂Se₃ by over half."], "caution": "Some of these results are doubtful; see the notes after them.", "values": {"sites": {"Sr": {"Vzz_1e21_V_per_m2": -10.2, "asymmetry": 0.71, "isotope": "87Sr", "quadrupole_coupling_size_MHz": 75.3, "highest_NQR_line_MHz": 12.0}, "Ir": {"Vzz_1e21_V_per_m2": 25.1, "asymmetry": 0.56, "Vzz_axis": "at 85° to its shortest bond (to Zn)", "isotope": "191Ir", "quadrupole_coupling_size_MHz": 495, "highest_NQR_line_MHz": 260}, "Zn1": {"Vzz_1e21_V_per_m2": 9.8, "asymmetry": 0.49, "isotope": "67Zn", "quadrupole_coupling_size_MHz": 28.9, "highest_NQR_line_MHz": 8.31}, "Zn2": {"Vzz_1e21_V_per_m2": 9.05, "asymmetry": 0.26, "isotope": "67Zn", "quadrupole_coupling_size_MHz": 26.7, "highest_NQR_line_MHz": 7.9}}}, "structure": {"cell": {"a": 10.985, "b": 4.206, "c": 7.37, "beta": 119.32}, "sites": [["Sr", "4i", 0.3628, 0, 0.231], ["Ir", "4i", 0.3724, 0, 0.8055], ["Zn", "2a", 0, 0, 0], ["Zn", "4i", 0.1678, 0, 0.4267]], "relaxed_in": "r²SCAN", "starting_structure": "a calculated one from the Alexandria database"}, "ground_state": {"method": "r²SCAN", "program": "dft", "energy_above_hull_meV_per_atom": 9, "magnetic_order": "none"}, "notes_on_the_results": {"notes": ["By Löwdin's projections in the DFT code, Ir's d orbitals hold 8.47 electrons, and dxy + dx²−y² − (dxz + dyz)/2 − dz² is −0.10, with z along the axis of Vzz. These counts move charge from anions to cations, so they compare only between sites with like neighbours, and to about 0.03 electron. A positive imbalance makes Vzz more positive, but uneven p orbitals, which aren't counted, often outweigh it.", "The gradient at Ir is less sure than the known error says.", "At Sr, Zn1 and Zn2, a coarser mesh of k-points may change the gradient by up to a quarter, or by 0.04 × 10²¹ V/m² where it is small."]}, "run_times": {"this_property": ["r²SCAN single point with electric field gradients (7 atoms, 2,673 k-points): 46 s on 16 vCPUs (Intel Xeon).", "r²SCAN single point with electric field gradients on a coarser k-mesh as a check (7 atoms, 1,323 k-points): 92 s on 4 vCPUs (Intel Xeon).", "r²SCAN single point (7 atoms, 672 k-points): 13 s on 16 vCPUs (AMD EPYC).", "Together these used 22 vCPU-minutes."]}}